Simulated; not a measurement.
{"formula": "GdBO3", "space_group": "C2/c", "property": "infrared spectrum", "method": {"name": "r²SCAN, from the harmonic vibrations at Γ and the Born charges, with those charges from Berry phases, and with the electronic permittivity in HSE06", "program": "dft", "known_error": "In our tests of r²SCAN on 200 measured infrared and Raman lines of 41 crystals, half of the frequencies were within 1.6% and nine in ten within 7%, soft ones worst, but no intensity was compared with a measurement; none of those tests was on a magnet."}, "notes": ["In our tests HSE06's electronic permittivity was 5% below the measured one in MnO, and 7 to 25% below PBEsol+U's in four oxides.", "By symmetry, the optical modes are 20Ag + 22Bg, seen in Raman spectra alone; and 22Au + 23Bu, seen in infrared spectra alone.", "Only a few kinds of bond are examined in naming a mode's motion, so it may also stretch others.", "The magnetic order has less symmetry than the atoms, and the modes are averaged over its domains, so any splitting that it causes is left out.", "The lines are at their harmonic, transverse frequencies. Stability away from Γ wasn't calculated. Intensities are areas, averaged over directions and for a mole of the formula as it's written. A relative one has the largest as 100, and is null where symmetry forbids the line. Brackets give the direction of the field that is absorbed. Only the main shares of the kinetic energy are given.", "The remaining notes are on the crystal's structure and ground state.", "The gap in r²SCAN is typically 20 to 30% too narrow, by our tests.", "r²SCAN can choose the wrong magnetic order, or give one to a crystal that really has none."], "caution": "The crystal's structure or ground state is in some doubt; see the notes after the results.", "values": {"infrared_active_lines": 45, "strongest_line_cm-1": 990, "its_intensity_km_per_mol": 1381, "total_intensity_km_per_mol": 4732, "highest_polar_longitudinal_frequency_cm-1": 1186, "lines": [{"frequency_cm-1": 88, "symmetry": "Au (∥ b)", "relative_intensity": 0, "raman_active": false, "kinetic_energy": "Gd 97%"}, {"frequency_cm-1": 88, "symmetry": "Bu (⊥ b)", "relative_intensity": 0, "raman_active": false, "kinetic_energy": "Gd 97%"}, {"frequency_cm-1": 115, "symmetry": "Au (∥ b)", "relative_intensity": 0, "raman_active": false, "kinetic_energy": "Gd 93%"}, {"frequency_cm-1": 116, "symmetry": "Bg", "relative_intensity": null, "raman_active": true, "kinetic_energy": "Gd 93%"}, {"frequency_cm-1": 125, "symmetry": "Bu (⊥ b)", "relative_intensity": 0, "raman_active": false, "kinetic_energy": "Gd 95%"}, {"frequency_cm-1": 130, "symmetry": "Ag", "relative_intensity": null, "raman_active": true, "kinetic_energy": "Gd 97%"}, {"frequency_cm-1": 140, "symmetry": "Au (∥ b)", "relative_intensity": 1, "raman_active": false, "kinetic_energy": "Gd 93%"}, {"frequency_cm-1": 141, "symmetry": "Bu (⊥ b)", "relative_intensity": 0, "raman_active": false, "kinetic_energy": "Gd 95%"}, {"frequency_cm-1": 141, "symmetry": "Bg", "relative_intensity": null, "raman_active": true, "kinetic_energy": "Gd 97%"}, {"frequency_cm-1": 144, "symmetry": "Ag", "relative_intensity": null, "raman_active": true, "kinetic_energy": "Gd 97%"}, {"frequency_cm-1": 148, "symmetry": "Au (∥ b)", "relative_intensity": 0, "raman_active": false, "kinetic_energy": "Gd 95%"}, {"frequency_cm-1": 150, "symmetry": "Bu (⊥ b)", "relative_intensity": 1, "raman_active": false, "kinetic_energy": "Gd 92%"}, {"frequency_cm-1": 153, "symmetry": "Ag", "relative_intensity": null, "raman_active": true, "kinetic_energy": "Gd 95%"}, {"frequency_cm-1": 157, "symmetry": "Bg", "relative_intensity": null, "raman_active": true, "kinetic_energy": "Gd 95%"}, {"frequency_cm-1": 200, "symmetry": "Au (∥ b)", "relative_intensity": 0, "raman_active": false, "kinetic_energy": "Gd 95%"}, {"frequency_cm-1": 202, "symmetry": "Bu (⊥ b)", "relative_intensity": 3, "raman_active": false, "kinetic_energy": "O 84%", "motion": "turns B₃O₉ groups"}, {"frequency_cm-1": 204, "symmetry": "Bg", "relative_intensity": null, "raman_active": true, "kinetic_energy": "O 89%", "motion": "turns B₃O₉ groups"}, {"frequency_cm-1": 205, "symmetry": "Bu (⊥ b)", "relative_intensity": 22, "raman_active": false, "kinetic_energy": "O 59%, Gd 32%", "motion": "stretches Gd–O"}, {"frequency_cm-1": 206, "symmetry": "Au (∥ b)", "relative_intensity": 24, "raman_active": false, "kinetic_energy": "O 54%, Gd 37%", "motion": "shifts B₃O₉ groups"}, {"frequency_cm-1": 232, "symmetry": "Au (∥ b)", "relative_intensity": 0, "raman_active": false, "kinetic_energy": "O 92%", "motion": "turns B₃O₉ groups"}, {"frequency_cm-1": 236, "symmetry": "Bu (⊥ b)", "relative_intensity": 7, "raman_active": false, "kinetic_energy": "O 88%", "motion": "stretches Gd–O"}, {"frequency_cm-1": 247, "symmetry": "Ag", "relative_intensity": null, "raman_active": true, "kinetic_energy": "O 78%, B 17%", "motion": "shifts B₃O₉ groups"}, {"frequency_cm-1": 248, "symmetry": "Bg", "relative_intensity": null, "raman_active": true, "kinetic_energy": "O 79%, B 17%", "motion": "shifts B₃O₉ groups"}, {"frequency_cm-1": 248, "symmetry": "Au (∥ b)", "relative_intensity": 0, "raman_active": false, "kinetic_energy": "O 92%", "motion": "bends B₃O₉ groups"}, {"frequency_cm-1": 260, "symmetry": "Bg", "relative_intensity": null, "raman_active": true, "kinetic_energy": "O 93%", "motion": "bends B₃O₉ groups"}, {"frequency_cm-1": 261, "symmetry": "Ag", "relative_intensity": null, "raman_active": true, "kinetic_energy": "O 95%", "motion": "turns B₃O₉ groups"}, {"frequency_cm-1": 262, "symmetry": "Bu (⊥ b)", "relative_intensity": 2, "raman_active": false, "kinetic_energy": "O 92%", "motion": "turns B₃O₉ groups"}, {"frequency_cm-1": 277, "symmetry": "Bu (⊥ b)", "relative_intensity": 0, "raman_active": false, "kinetic_energy": "O 96%", "motion": "bends B₃O₉ groups"}, {"frequency_cm-1": 285, "symmetry": "Bg", "relative_intensity": null, "raman_active": true, "kinetic_energy": "O 92%", "motion": "turns B₃O₉ groups"}, {"frequency_cm-1": 291, "symmetry": "Bg", "relative_intensity": null, "raman_active": true, "kinetic_energy": "O 95%", "motion": "bends B₃O₉ groups"}, {"frequency_cm-1": 296, "symmetry": "Ag", "relative_intensity": null, "raman_active": true, "kinetic_energy": "O 95%", "motion": "bends B₃O₉ groups"}, {"frequency_cm-1": 318, "symmetry": "Bu (⊥ b)", "relative_intensity": 24, "raman_active": false, "kinetic_energy": "O 77%, Gd 16%", "motion": "stretches Gd–O"}, {"frequency_cm-1": 372, "symmetry": "Bu (⊥ b)", "relative_intensity": 0, "raman_active": false, "kinetic_energy": "O 89%", "motion": "bends B₃O₉ groups"}, {"frequency_cm-1": 373, "symmetry": "Bg", "relative_intensity": null, "raman_active": true, "kinetic_energy": "O 79%, B 21%", "motion": "shifts B₃O₉ groups"}, {"frequency_cm-1": 377, "symmetry": "Ag", "relative_intensity": null, "raman_active": true, "kinetic_energy": "O 92%", "motion": "bends B₃O₉ groups"}, {"frequency_cm-1": 384, "symmetry": "Au (∥ b)", "relative_intensity": 0, "raman_active": false, "kinetic_energy": "O 99%", "motion": "bends B₃O₉ groups"}, {"frequency_cm-1": 388, "symmetry": "Ag", "relative_intensity": null, "raman_active": true, "kinetic_energy": "O 99%", "motion": "bends B₃O₉ groups"}, {"frequency_cm-1": 390, "symmetry": "Bu (⊥ b)", "relative_intensity": 2, "raman_active": false, "kinetic_energy": "O 97%", "motion": "bends B₃O₉ groups"}, {"frequency_cm-1": 395, "symmetry": "Au (∥ b)", "relative_intensity": 2, "raman_active": false, "kinetic_energy": "O 96%", "motion": "bends B₃O₉ groups"}, {"frequency_cm-1": 406, "symmetry": "Ag", "relative_intensity": null, "raman_active": true, "kinetic_energy": "O 96%", "motion": "bends B₃O₉ groups"}, {"frequency_cm-1": 409, "symmetry": "Bg", "relative_intensity": null, "raman_active": true, "kinetic_energy": "O 98%", "motion": "bends B₃O₉ groups"}, {"frequency_cm-1": 410, "symmetry": "Au (∥ b)", "relative_intensity": 0, "raman_active": false, "kinetic_energy": "O 92%", "motion": "bends B₃O₉ groups"}, {"frequency_cm-1": 416, "symmetry": "Bg", "relative_intensity": null, "raman_active": true, "kinetic_energy": "O 88%", "motion": "bends B₃O₉ groups"}, {"frequency_cm-1": 417, "symmetry": "Au (∥ b)", "relative_intensity": 0, "raman_active": false, "kinetic_energy": "O 89%", "motion": "bends B₃O₉ groups"}, {"frequency_cm-1": 421, "symmetry": "Ag", "relative_intensity": null, "raman_active": true, "kinetic_energy": "O 94%", "motion": "bends B₃O₉ groups"}, {"frequency_cm-1": 469, "symmetry": "Au (∥ b)", "relative_intensity": 0, "raman_active": false, "kinetic_energy": "O 93%", "motion": "bends B₃O₉ groups"}, {"frequency_cm-1": 478, "symmetry": "Bu (⊥ b)", "relative_intensity": 0, "raman_active": false, "kinetic_energy": "O 92%", "motion": "bends B₃O₉ groups"}, {"frequency_cm-1": 496, "symmetry": "Bg", "relative_intensity": null, "raman_active": true, "kinetic_energy": "O 95%", "motion": "bends B₃O₉ groups"}, {"frequency_cm-1": 506, "symmetry": "Ag", "relative_intensity": null, "raman_active": true, "kinetic_energy": "O 94%", "motion": "bends B₃O₉ groups"}, {"frequency_cm-1": 561, "symmetry": "Bu (⊥ b)", "relative_intensity": 0, "raman_active": false, "kinetic_energy": "O 89%", "motion": "bends B₃O₉ groups"}, {"frequency_cm-1": 562, "symmetry": "Bg", "relative_intensity": null, "raman_active": true, "kinetic_energy": "O 88%", "motion": "bends B₃O₉ groups"}, {"frequency_cm-1": 566, "symmetry": "Ag", "relative_intensity": null, "raman_active": true, "kinetic_energy": "O 89%", "motion": "bends B₃O₉ groups"}, {"frequency_cm-1": 566, "symmetry": "Au (∥ b)", "relative_intensity": 0, "raman_active": false, "kinetic_energy": "O 88%", "motion": "bends B₃O₉ groups"}, {"frequency_cm-1": 608, "symmetry": "Au (∥ b)", "relative_intensity": 0, "raman_active": false, "kinetic_energy": "O 87%", "motion": "stretches B–O symmetrically"}, {"frequency_cm-1": 616, "symmetry": "Ag", "relative_intensity": null, "raman_active": true, "kinetic_energy": "O 87%", "motion": "stretches B–O symmetrically"}, {"frequency_cm-1": 637, "symmetry": "Au (∥ b)", "relative_intensity": 0, "raman_active": false, "kinetic_energy": "O 90%", "motion": "bends B₃O₉ groups"}, {"frequency_cm-1": 648, "symmetry": "Bg", "relative_intensity": null, "raman_active": true, "kinetic_energy": "O 89%", "motion": "bends B₃O₉ groups"}, {"frequency_cm-1": 666, "symmetry": "Bu (⊥ b)", "relative_intensity": 0, "raman_active": false, "kinetic_energy": "O 88%", "motion": "bends B₃O₉ groups"}, {"frequency_cm-1": 671, "symmetry": "Ag", "relative_intensity": null, "raman_active": true, "kinetic_energy": "O 90%", "motion": "bends B₃O₉ groups"}, {"frequency_cm-1": 679, "symmetry": "Bg", "relative_intensity": null, "raman_active": true, "kinetic_energy": "B 73%, O 27%", "motion": "bends B₃O₉ groups"}, {"frequency_cm-1": 679, "symmetry": "Bu (⊥ b)", "relative_intensity": 0, "raman_active": false, "kinetic_energy": "B 72%, O 28%", "motion": "bends B₃O₉ groups"}, {"frequency_cm-1": 692, "symmetry": "Bu (⊥ b)", "relative_intensity": 1, "raman_active": false, "kinetic_energy": "O 95%", "motion": "bends B₃O₉ groups"}, {"frequency_cm-1": 701, "symmetry": "Bg", "relative_intensity": null, "raman_active": true, "kinetic_energy": "O 97%", "motion": "bends B₃O₉ groups"}, {"frequency_cm-1": 710, "symmetry": "Au (∥ b)", "relative_intensity": 0, "raman_active": false, "kinetic_energy": "O 80%, B 19%", "motion": "bends B₃O₉ groups"}, {"frequency_cm-1": 715, "symmetry": "Ag", "relative_intensity": null, "raman_active": true, "kinetic_energy": "O 82%, B 18%", "motion": "bends B₃O₉ groups"}, {"frequency_cm-1": 768, "symmetry": "Bg", "relative_intensity": null, "raman_active": true, "kinetic_energy": "O 85%, B 15%", "motion": "stretches B–O antisymmetrically"}, {"frequency_cm-1": 768, "symmetry": "Bu (⊥ b)", "relative_intensity": 0, "raman_active": false, "kinetic_energy": "O 84%, B 16%", "motion": "stretches B–O antisymmetrically"}, {"frequency_cm-1": 823, "symmetry": "Bu (⊥ b)", "relative_intensity": 64, "raman_active": false, "kinetic_energy": "B 65%, O 35%", "motion": "stretches B–O"}, {"frequency_cm-1": 827, "symmetry": "Bg", "relative_intensity": null, "raman_active": true, "kinetic_energy": "B 66%, O 34%", "motion": "stretches B–O"}, {"frequency_cm-1": 831, "symmetry": "Au (∥ b)", "relative_intensity": 64, "raman_active": false, "kinetic_energy": "B 65%, O 35%", "motion": "stretches B–O"}, {"frequency_cm-1": 831, "symmetry": "Ag", "relative_intensity": null, "raman_active": true, "kinetic_energy": "B 65%, O 35%", "motion": "stretches B–O"}, {"frequency_cm-1": 894, "symmetry": "Bu (⊥ b)", "relative_intensity": 5, "raman_active": false, "kinetic_energy": "O 70%, B 30%", "motion": "stretches B–O"}, {"frequency_cm-1": 897, "symmetry": "Bg", "relative_intensity": null, "raman_active": true, "kinetic_energy": "O 74%, B 26%", "motion": "stretches B–O"}, {"frequency_cm-1": 899, "symmetry": "Ag", "relative_intensity": null, "raman_active": true, "kinetic_energy": "O 66%, B 34%", "motion": "stretches B–O"}, {"frequency_cm-1": 899, "symmetry": "Au (∥ b)", "relative_intensity": 6, "raman_active": false, "kinetic_energy": "O 70%, B 30%", "motion": "stretches B–O"}, {"frequency_cm-1": 974, "symmetry": "Bu (⊥ b)", "relative_intensity": 2, "raman_active": false, "kinetic_energy": "B 62%, O 38%", "motion": "stretches B–O"}, {"frequency_cm-1": 974, "symmetry": "Ag", "relative_intensity": null, "raman_active": true, "kinetic_energy": "B 57%, O 43%", "motion": "stretches B–O"}, {"frequency_cm-1": 988, "symmetry": "Au (∥ b)", "relative_intensity": 1, "raman_active": false, "kinetic_energy": "B 60%, O 40%", "motion": "stretches B–O"}, {"frequency_cm-1": 990, "symmetry": "Bg", "relative_intensity": null, "raman_active": true, "kinetic_energy": "B 62%, O 38%", "motion": "stretches B–O"}, {"frequency_cm-1": 990, "symmetry": "Bu (⊥ b)", "relative_intensity": 100, "raman_active": false, "kinetic_energy": "B 81%, O 19%", "motion": "stretches B–O antisymmetrically"}, {"frequency_cm-1": 997, "symmetry": "Au (∥ b)", "relative_intensity": 0, "raman_active": false, "kinetic_energy": "B 68%, O 32%", "motion": "stretches B–O"}, {"frequency_cm-1": 1002, "symmetry": "Ag", "relative_intensity": null, "raman_active": true, "kinetic_energy": "B 67%, O 33%", "motion": "stretches B–O"}, {"frequency_cm-1": 1020, "symmetry": "Au (∥ b)", "relative_intensity": 0, "raman_active": false, "kinetic_energy": "B 73%, O 26%", "motion": "stretches B–O"}, {"frequency_cm-1": 1020, "symmetry": "Ag", "relative_intensity": null, "raman_active": true, "kinetic_energy": "B 74%, O 26%", "motion": "stretches B–O"}, {"frequency_cm-1": 1022, "symmetry": "Bg", "relative_intensity": null, "raman_active": true, "kinetic_energy": "B 79%, O 21%", "motion": "stretches B–O antisymmetrically"}, {"frequency_cm-1": 1025, "symmetry": "Bu (⊥ b)", "relative_intensity": 4, "raman_active": false, "kinetic_energy": "B 79%, O 21%", "motion": "stretches B–O antisymmetrically"}, {"frequency_cm-1": 1183, "symmetry": "Bg", "relative_intensity": null, "raman_active": true, "kinetic_energy": "B 72%, O 28%", "motion": "stretches B–O antisymmetrically"}]}, "structure": {"cell": {"a": 11.48, "b": 6.638, "c": 9.675, "beta": 112.89}, "sites": [["Gd", "4c", 0.25, 0.25, 0], ["Gd", "8f", 0.0858, 0.2433, 0.4993], ["B", "4e", 0, 0.8208, 0.25], ["B", "8f", 0.1185, 0.4637, 0.247], ["O", "4e", 0, 0.3692, 0.25], ["O", "8f", 0.0475, 0.0691, 0.8898], ["O", "8f", 0.1062, 0.3105, 0.7479], ["O", "8f", 0.1257, 0.409, 0.1058], ["O", "8f", 0.2205, 0.409, 0.3868]], "relaxed_in": "r²SCAN", "starting_structure": "a calculated one from the Materials Project"}, "ground_state": {"method": "r²SCAN", "program": "dft", "energy_above_hull_meV_per_atom": 0, "magnetic_order": "antiferromagnetic", "kind_of_order_is_decided_in_this_method": false}, "notes_on_the_results": {"notes": ["The Born charges, as means over directions and each element's atoms, are 3.91 for Gd, 2.52 for B and −2.15 for O. A line's dipole needn't follow from the mean Born charges, since their principal values run from −2.97 to −1.33 for O.", "The remaining notes are on the crystal's structure and ground state.", "The magnetic order is undecided, since the lowest states are too close to rank with confidence.", "The gap depends on the order: in r²SCAN and on the same k-points, another state, with a net moment of 2.3 μB per formula unit, has a gap that is 0.08 eV narrower."]}, "run_times": {"this_property": ["r²SCAN finite-difference Γ-point phonons with their ground state (30 atoms, 30 k-points, spin-polarised): 45 min on 16 vCPUs (AMD EPYC).", "r²SCAN single point with Berry-phase polarisation, 95 runs (30 atoms, 48 k-points, spin-polarised): 29 to 48 s each on 16 vCPUs (AMD EPYC), summing to 58 min.", "HSE06 single point (30 atoms, 15 k-points, spin-polarised): 64 s on 16 vCPUs (AMD EPYC).", "HSE06 DFPT permittivity and Born charges with their ground state (30 atoms, 15 k-points, further k-points of its own for the field's response, spin-polarised): 8.4 min on 32 vCPUs (AMD EPYC).", "Together these used 32 vCPU-hours."]}}